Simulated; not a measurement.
{"material": "amorphous SiO₂/largely crystalline HfO₂ with an oxide layer of 50% Mg and 50% W", "family": "dipole layers between amorphous silica and largely crystalline hafnia", "design": {"dopant": "Mg", "codopant": "W", "share": 50}, "added_cations_1e14_per_cm2": {"Mg": 3.63, "W": 3.63}, "method": "Learned potentials made this structure. NEP89 quenched the two films, and PET-MAD relaxed them, and then, with every mass set to 25 u, melted the middle of the stack at 5000 K, held it at 3200 K for 4.5 ps, cooled it to 1400 K in 9 ps and then to 100 K, and relaxed it. r²SCAN at 500 eV (PAW, Γ point, dipole correction) then relaxed it for up to 12 steps, towards 0.12 eV/Å. Atoms tagged 0 stayed where the potentials put them, and those tagged 2 moved as one body. The undoped stacks' and crystalline oxides' values were calculated beforehand in the DFT code, with the same PAW files. A threshold shift is the vacuum step of a blank, which is the same stack with a layer of HfO₂, less this stack's.", "check_against_measurements": "This method missed its check: for six elements, differences between mean shifts were 0.32 V off, where 0.25 was allowed and predicting no change gives 0.44. That supports a large change's direction, and not its size. The other quantities are unchecked. No measured shift was compared for W.", "limits": "There is no silicon channel, gate metal or fixed charge, and the layer was put at the interface by hand. The potentials have no explicit long-range electrostatics. PET-MAD's energies favour large dipoles more than r²SCAN's do, so it probably exaggerates differences between layers. The slab's free faces can set its gap. The melt's height is fixed by an assumed volume for each oxide, which the added thickness mostly repeats.", "note": "This is one small glass. Its step scatters from glass to glass by 0.6 to 1.2 V, depending on the layer, so only the mean of many is a prediction. A state's shares are as the DFT code divides it among the atoms, and another division would give other shares.", "zero_of_the_shifts": "The blank only adds HfO₂ to HfO₂, which should shift nothing, yet its vacuum step lies 0.26 ± 0.05 V from that of the stack with no layer, for an unknown cause. So the zero of these shifts is unsure by about that much, and those from the blank were mostly more negative than the measured ones. This layer's mean shift is negative from the blank and positive from the stack with no layer, so the calculation doesn't show which way it moves a threshold.", "threshold_shift_of_all_cells_V": {"mean": -0.218, "standard_error": 0.084, "cells": 128, "mean_from_the_stack_with_no_layer": 0.047}, "r2SCAN": {"vacuum_step_hafnia_less_silica_eV": -2.873, "slab_gap_eV": 1.37, "highest_filled_state_shares": {"O": 0.95, "Si": 0.03, "Hf": 0.0, "W": 0.0, "Mg": 0.01}, "lowest_empty_state_shares": {"O": 0.4, "Si": 0.01, "Hf": 0.05, "W": 0.54, "Mg": 0.0}, "threshold_shift_V": 1.373, "largest_force_left_eV_per_angstrom": 0.095, "dopants": {"Mg": {"effective_coordination_number": 3.85, "oxygen_bond_angstrom": 2.007, "share_of_its_oxygens_on_Si": 0.79, "share_of_its_oxygens_on_Hf": 0.43}, "W": {"effective_coordination_number": 4.39, "oxygen_bond_angstrom": 1.821, "share_of_its_oxygens_on_Si": 0.16, "share_of_its_oxygens_on_Hf": 0.79}}, "Si_O_Si_bridges": 42, "oxygens_on_one_Si": 13, "O_O_bonds": 0}, "structure_from_the_learned_potentials": {"cell_angstrom": [10.5, 10.5, 30.0], "elements": "O Si O O O O Si O O O Si O O O Si O O Si O Si O Si O O O Si O Si Si O Si Si O O O O Si O O O O O Si O O O O O Si Si Si Si O O O O O O O O Si O O Si Si Si O O Si O Si O O Hf O Hf Hf Hf Hf O Hf O Hf Hf O O Hf O Hf O Hf O Hf O O Hf O O O Hf O Hf O O O O O O O O O O Hf O O O O O O O O O O O Hf Hf Hf O Hf O O Hf O O O O Hf O Hf O Hf O O O O W W O O W Mg O O O O O O Mg W O O Mg O O O O Mg O", "tags": "010100001001101001000101011101000010001111011110110101011011111010010011112211221221121212112222111112212221122121222111122212211112121112222121111111111111111111111111", "positions_angstrom": [[2.121, 7.28, 5.482], [6.256, 9.469, 9.984], [10.264, 1.556, 8.217], [5.515, 4.136, 18.199], [2.691, 8.242, 7.971], [8.355, 8.876, 7.036], [4.831, 10.38, 6.366], [0.05, 10.174, 6.256], [4.124, 3.386, 13.093], [6.27, 8.581, 8.604], [0.687, 0.964, 6.993], [1.66, 9.731, 11.328], [0.202, 3.139, 15.972], [10.127, 7.461, 5.853], [1.073, 8.155, 11.43], [0.096, 8.623, 8.269], [5.405, 4.219, 6.632], [5.937, 4.665, 10.033], [1.073, 3.748, 7.822], [0.381, 2.865, 8.976], [3.674, 9.359, 5.787], [7.044, 4.753, 14.97], [3.021, 3.514, 5.959], [7.388, 8.896, 11.028], [0.8, 4.905, 5.498], [4.836, 4.834, 12.842], [3.966, 6.13, 13.418], [4.686, 1.816, 13.04], [0.868, 6.426, 6.066], [5.862, 3.059, 9.857], [1.425, 3.586, 6.246], [3.498, 0.993, 8.588], [4.831, 1.484, 5.892], [4.603, 10.494, 7.958], [6.706, 0.535, 9.783], [6.742, 6.724, 6.875], [9.913, 8.779, 6.807], [4.023, 2.496, 8.19], [3.305, 0.674, 10.132], [9.852, 2.215, 13.686], [9.978, 8.379, 11.077], [1.01, 2.314, 10.328], [6.857, 8.356, 7.118], [1.055, 7.174, 12.703], [3.373, 8.594, 12.433], [8.569, 4.309, 14.832], [9.67, 3.906, 9.336], [1.055, 6.288, 7.684], [3.9, 7.835, 13.716], [8.732, 4.045, 10.629], [1.317, 7.613, 8.574], [8.707, 8.88, 11.944], [0.813, 2.128, 5.844], [8.537, 7.782, 13.153], [2.126, 0.716, 7.736], [3.615, 0.681, 12.602], [5.03, 5.118, 11.296], [6.137, 9.443, 6.122], [8.181, 2.488, 10.898], [1.6, 7.343, 10.128], [3.441, 10.035, 11.397], [9.352, 4.666, 11.917], [2.808, 7.717, 14.937], [5.452, 5.758, 7.245], [6.696, 1.907, 10.63], [3.242, 7.932, 6.454], [4.287, 6.706, 6.638], [4.841, 9.383, 10.737], [4.372, 2.923, 6.647], [5.309, 5.519, 8.852], [10.036, 3.644, 14.526], [7.484, 5.024, 10.196], [4.466, 9.781, 20.823], [5.673, 10.237, 15.414], [2.53, 3.414, 22.497], [4.281, 4.828, 22.983], [2.663, 6.985, 16.816], [9.748, 3.73, 20.259], [4.28, 10.076, 22.996], [6.035, 5.94, 22.702], [5.664, 7.838, 20.615], [9.529, 3.411, 22.501], [0.78, 4.826, 22.983], [2.424, 8.904, 20.313], [1.295, 7.291, 19.964], [2.53, 0.688, 22.7], [9.382, 10.28, 20.153], [4.279, 8.702, 24.468], [5.798, 0.294, 19.594], [7.777, 3.453, 24.456], [2.488, 5.657, 20.26], [4.524, 7.012, 17.305], [9.531, 2.16, 24.085], [2.53, 8.662, 22.513], [4.277, 3.456, 24.454], [0.782, 10.074, 22.996], [3.878, 0.924, 18.982], [0.726, 7.464, 17.358], [0.904, 4.629, 20.921], [1.815, 3.785, 17.082], [6.367, 3.517, 15.861], [7.782, 4.826, 22.986], [0.78, 6.26, 24.514], [6.317, 2.273, 19.573], [4.281, 1.017, 24.513], [6.028, 3.416, 22.499], [6.028, 8.664, 22.513], [0.509, 3.215, 18.526], [8.535, 7.114, 17.504], [0.781, 1.016, 24.515], [0.783, 3.455, 24.454], [6.36, 6.287, 19.564], [2.531, 7.407, 24.092], [2.327, 5.281, 15.833], [7.786, 6.26, 24.516], [9.53, 0.683, 22.705], [6.033, 0.689, 22.702], [6.742, 8.821, 16.373], [6.854, 6.195, 15.669], [6.06, 8.859, 18.944], [0.839, 10.047, 20.8], [9.532, 5.938, 22.698], [9.529, 8.66, 22.511], [4.281, 6.262, 24.512], [6.047, 4.249, 20.217], [7.779, 10.074, 22.998], [6.031, 2.164, 24.083], [2.47, 5.304, 18.342], [9.819, 1.711, 17.639], [7.916, 4.475, 20.844], [3.744, 10.207, 16.164], [2.532, 2.165, 24.082], [3.808, 7.286, 20.49], [2.529, 5.941, 22.698], [2.656, 9.219, 18.336], [7.453, 10.234, 20.796], [6.435, 7.268, 17.518], [7.781, 1.015, 24.518], [9.532, 7.407, 24.092], [0.781, 8.702, 24.468], [6.032, 7.409, 24.094], [4.242, 4.718, 20.857], [7.776, 8.7, 24.47], [9.461, 1.809, 19.863], [9.78, 5.434, 19.071], [9.932, 7.12, 18.585], [2.892, 0.486, 17.529], [8.611, 1.435, 15.921], [5.21, 1.42, 14.512], [6.501, 2.783, 17.528], [7.219, 7.94, 14.57], [9.275, 8.23, 19.819], [0.396, 4.852, 13.971], [6.048, 0.984, 17.353], [6.292, 4.81, 13.555], [5.976, 1.711, 12.071], [10.266, 10.044, 14.933], [9.828, 6.196, 12.828], [9.057, 0.583, 14.349], [8.186, 3.162, 17.911], [7.444, 10.165, 14.279], [1.952, 5.947, 13.984], [1.113, 0.71, 17.427], [9.242, 10.423, 12.386], [3.099, 2.299, 16.928], [9.165, 10.434, 18.235], [0.339, 0.804, 11.248], [5.276, 8.521, 14.242]]}, "structure_after_r2SCAN": {"cell_angstrom": [10.5, 10.5, 30.0], "elements": "O Si O O O O Si O O O Si O O O Si O O Si O Si O Si O O O Si O Si Si O Si Si O O O O Si O O O O O Si O O O O O Si Si Si Si O O O O O O O O Si O O Si Si Si O O Si O Si O O Hf O Hf Hf Hf Hf O Hf O Hf Hf O O Hf O Hf O Hf O Hf O O Hf O O O Hf O Hf O O O O O O O O O O Hf O O O O O O O O O O O Hf Hf Hf O Hf O O Hf O O O O Hf O Hf O Hf O O O O W W O O W Mg O O O O O O Mg W O O Mg O O O O Mg O", "tags": "010100001001101001000101011101000010001111011110110101011011111010010011112211221221121212112222111112212221122121222111122212211112121112222121111111111111111111111111", "positions_angstrom": [[2.121, 7.28, 5.482], [6.31, 9.481, 9.973], [10.264, 1.556, 8.217], [5.767, 4.214, 18.305], [2.691, 8.242, 7.971], [8.355, 8.876, 7.036], [4.831, 10.38, 6.366], [0.05, 10.174, 6.256], [4.269, 3.4, 13.148], [6.27, 8.581, 8.604], [0.687, 0.964, 6.993], [1.76, 9.692, 11.36], [0.395, 3.175, 16.029], [10.127, 7.461, 5.853], [1.145, 8.137, 11.432], [0.096, 8.623, 8.269], [5.405, 4.219, 6.632], [5.971, 4.681, 10.028], [1.073, 3.748, 7.822], [0.381, 2.865, 8.976], [3.674, 9.359, 5.787], [7.189, 4.736, 15.041], [3.021, 3.514, 5.959], [7.471, 8.926, 11.015], [0.8, 4.905, 5.498], [4.977, 4.849, 12.89], [4.111, 6.15, 13.48], [4.789, 1.813, 13.056], [0.868, 6.426, 6.066], [5.862, 3.072, 9.89], [1.425, 3.586, 6.246], [3.498, 0.993, 8.588], [4.831, 1.484, 5.892], [4.603, 10.494, 7.958], [6.746, 0.549, 9.762], [6.742, 6.724, 6.875], [9.913, 8.779, 6.807], [4.023, 2.496, 8.19], [3.332, 0.659, 10.139], [10.02, 2.217, 13.76], [10.054, 8.38, 11.094], [1.044, 2.308, 10.311], [6.857, 8.356, 7.118], [1.16, 7.173, 12.718], [3.509, 8.637, 12.514], [8.706, 4.265, 14.923], [9.719, 3.938, 9.375], [1.055, 6.288, 7.684], [4.046, 7.856, 13.766], [8.756, 4.061, 10.645], [1.317, 7.613, 8.574], [8.777, 8.892, 11.944], [0.813, 2.128, 5.844], [8.621, 7.793, 13.158], [2.126, 0.716, 7.736], [3.673, 0.731, 12.609], [5.158, 5.157, 11.351], [6.137, 9.443, 6.122], [8.21, 2.505, 10.887], [1.627, 7.321, 10.124], [3.528, 10.052, 11.42], [9.314, 4.671, 11.974], [2.961, 7.727, 14.999], [5.452, 5.758, 7.245], [6.732, 1.918, 10.615], [3.242, 7.932, 6.454], [4.287, 6.706, 6.638], [4.918, 9.4, 10.765], [4.372, 2.923, 6.647], [5.309, 5.519, 8.852], [10.188, 3.646, 14.591], [7.523, 5.029, 10.157], [4.692, 9.81, 20.948], [5.866, 10.244, 15.459], [2.759, 3.427, 22.615], [4.509, 4.842, 23.101], [2.825, 6.986, 16.859], [9.982, 3.75, 20.345], [4.509, 10.089, 23.114], [6.263, 5.954, 22.82], [5.89, 7.889, 20.71], [9.758, 3.424, 22.619], [1.009, 4.839, 23.101], [2.641, 8.917, 20.423], [1.536, 7.303, 20.072], [2.758, 0.702, 22.818], [9.612, 10.306, 20.272], [4.508, 8.715, 24.586], [5.994, 0.322, 19.676], [8.005, 3.466, 24.573], [2.718, 5.672, 20.337], [4.671, 7.05, 17.398], [9.76, 2.173, 24.203], [2.758, 8.676, 22.631], [4.505, 3.47, 24.572], [1.01, 10.087, 23.114], [4.102, 0.97, 19.099], [0.928, 7.483, 17.468], [1.134, 4.642, 21.028], [2.002, 3.795, 17.157], [6.507, 3.499, 15.933], [8.011, 4.839, 23.104], [1.008, 6.274, 24.632], [6.511, 2.302, 19.662], [4.509, 1.03, 24.631], [6.256, 3.429, 22.617], [6.256, 8.677, 22.631], [0.69, 3.234, 18.606], [8.711, 7.164, 17.606], [1.01, 1.029, 24.632], [1.012, 3.468, 24.571], [6.574, 6.328, 19.677], [2.759, 7.42, 24.21], [2.452, 5.293, 15.889], [8.014, 6.273, 24.634], [9.759, 0.696, 22.823], [6.261, 0.702, 22.82], [6.888, 8.8, 16.451], [7.026, 6.167, 15.777], [6.248, 8.888, 19.022], [1.059, 10.063, 20.941], [9.76, 5.952, 22.816], [9.757, 8.673, 22.629], [4.509, 6.275, 24.63], [6.272, 4.284, 20.314], [8.008, 10.087, 23.116], [6.259, 2.177, 24.201], [2.665, 5.3, 18.427], [10.024, 1.702, 17.706], [8.139, 4.485, 20.958], [3.956, 10.234, 16.279], [2.76, 2.178, 24.2], [4.04, 7.311, 20.596], [2.758, 5.954, 22.816], [2.828, 9.318, 18.481], [7.671, 10.234, 20.9], [6.592, 7.263, 17.598], [8.009, 1.028, 24.636], [9.76, 7.42, 24.21], [1.009, 8.715, 24.586], [6.261, 7.422, 24.212], [4.47, 4.739, 20.974], [8.004, 8.714, 24.587], [9.662, 1.825, 19.977], [9.982, 5.465, 19.178], [10.111, 7.152, 18.674], [3.116, 0.544, 17.625], [8.905, 1.339, 15.994], [5.334, 1.38, 14.518], [6.67, 2.803, 17.609], [7.372, 7.932, 14.635], [9.52, 8.239, 19.954], [0.508, 4.865, 13.991], [6.271, 0.991, 17.445], [6.42, 4.832, 13.64], [6.062, 1.686, 12.078], [10.529, 9.999, 14.846], [9.926, 6.196, 12.809], [9.284, 0.548, 14.362], [8.373, 3.134, 17.941], [7.648, 10.153, 14.383], [2.068, 5.968, 14.013], [1.344, 0.784, 17.424], [9.334, 10.427, 12.401], [3.368, 2.368, 17.066], [9.481, 10.405, 18.35], [0.456, 0.752, 11.175], [5.427, 8.531, 14.312]]}, "run_times": ["melt and quench of 2 cells with the learned potential PET-MAD, 64 runs (168 atoms): 2,163 to 6,279 s each on 4 vCPUs (AMD EPYC, Intel Xeon).", "r²SCAN relaxation, 128 runs (168 atoms): 108 to 1,215 s each on 16 vCPUs (AMD EPYC, Intel Xeon).", "HSE06 single point, 4 runs (168 atoms): 489 to 774 s each on 16 vCPUs (AMD EPYC)."]}